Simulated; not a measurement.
{"formula": "Ca2CuRh3O8", "space_group": "Cm", "property": "infrared spectrum", "method": {"name": "PBEsol+U (U = 7 eV on Cu and 3.5 eV on Rh), from the harmonic vibrations at Γ and the Born charges", "program": "dft", "known_error": "In our tests of r²SCAN on 200 measured infrared and Raman lines of 41 crystals, half of the frequencies were within 1.6% and nine in ten within 7%, soft ones worst, but no intensity was compared with a measurement; none of those tests was on a magnet or was in PBEsol+U."}, "notes": ["By symmetry, the optical modes are 23A′ + 16A″, seen in both Raman and infrared spectra.", "Only a few kinds of bond are examined in naming a mode's motion, so it may also stretch others.", "The lines are at their harmonic, transverse frequencies. Stability away from Γ wasn't calculated. Intensities are areas, averaged over directions and for a mole of the formula as it's written. A relative one has the largest as 100. Brackets give the direction of the field that is absorbed. Only the main shares of the kinetic energy are given.", "The remaining notes are on the crystal's structure and ground state.", "r²SCAN binds monovalent Cu in oxides too weakly against divalent Cu and the metal, by about 0.1 eV for each Cu atom in our test against measurement. So it makes Cu₂O unstable against CuO and Cu, though the real one is stable.", "r²SCAN can choose the wrong magnetic order, or give one to a crystal that really has none."], "caution": "The crystal's structure or ground state is in some doubt; see the notes after the results.", "structure": {"cell": {"a": 10.469, "b": 6.286, "c": 6.589, "beta": 125.25}, "sites": [["Ca", "2a", 0, 0, 0], ["Ca", "2a", 0.3694, 0, 0.1086], ["Cu", "2a", 0.5632, 0, 0.7154], ["Rh", "2a", 0.0025, 0, 0.4966], ["Rh", "4b", 0.2531, 0.2513, 0.4999], ["O", "2a", 0.2424, 0, 0.6918], ["O", "2a", 0.2635, 0, 0.3161], ["O", "2a", 0.738, 0, 0.6872], ["O", "2a", 0.7651, 0, 0.3114], ["O", "4b", 0.0205, 0.2206, 0.2967], ["O", "4b", 0.4952, 0.2788, 0.7114]], "relaxed_in": "r²SCAN", "starting_structure": "a calculated one from the Alexandria database"}, "values": {"infrared_active_lines": 39, "strongest_line_cm-1": 581, "its_intensity_km_per_mol": 1553, "total_intensity_km_per_mol": 7860, "highest_polar_longitudinal_frequency_cm-1": 640, "lines": [{"frequency_cm-1": 83, "symmetry": "A′ (⊥ b)", "relative_intensity": 3, "raman_active": true, "kinetic_energy": "Cu 83%"}, {"frequency_cm-1": 148, "symmetry": "A″ (∥ b)", "relative_intensity": 1, "raman_active": true, "kinetic_energy": "Ca 47%, Rh 40%"}, {"frequency_cm-1": 150, "symmetry": "A′ (⊥ b)", "relative_intensity": 0, "raman_active": true, "kinetic_energy": "Cu 78%"}, {"frequency_cm-1": 161, "symmetry": "A′ (⊥ b)", "relative_intensity": 11, "raman_active": true, "kinetic_energy": "Ca 68%, Rh 20%"}, {"frequency_cm-1": 165, "symmetry": "A″ (∥ b)", "relative_intensity": 1, "raman_active": true, "kinetic_energy": "Rh 73%, O 20%"}, {"frequency_cm-1": 170, "symmetry": "A′ (⊥ b)", "relative_intensity": 0, "raman_active": true, "kinetic_energy": "Rh 45%, Ca 37%"}, {"frequency_cm-1": 180, "symmetry": "A″ (∥ b)", "relative_intensity": 5, "raman_active": true, "kinetic_energy": "Ca 53%, Rh 26%, O 15%"}, {"frequency_cm-1": 197, "symmetry": "A″ (∥ b)", "relative_intensity": 0, "raman_active": true, "kinetic_energy": "Cu 51%, Rh 31%, O 16%"}, {"frequency_cm-1": 209, "symmetry": "A′ (⊥ b)", "relative_intensity": 0, "raman_active": true, "kinetic_energy": "Ca 76%"}, {"frequency_cm-1": 242, "symmetry": "A″ (∥ b)", "relative_intensity": 0, "raman_active": true, "kinetic_energy": "Ca 54%, Rh 38%"}, {"frequency_cm-1": 251, "symmetry": "A′ (⊥ b)", "relative_intensity": 0, "raman_active": true, "kinetic_energy": "Ca 49%, Rh 45%"}, {"frequency_cm-1": 276, "symmetry": "A′ (⊥ b)", "relative_intensity": 29, "raman_active": true, "kinetic_energy": "Ca 68%, Rh 22%"}, {"frequency_cm-1": 304, "symmetry": "A′ (⊥ b)", "relative_intensity": 1, "raman_active": true, "kinetic_energy": "Rh 70%, Ca 19%"}, {"frequency_cm-1": 313, "symmetry": "A″ (∥ b)", "relative_intensity": 0, "raman_active": true, "kinetic_energy": "Rh 62%, Ca 19%"}, {"frequency_cm-1": 339, "symmetry": "A′ (⊥ b)", "relative_intensity": 0, "raman_active": true, "kinetic_energy": "O 93%"}, {"frequency_cm-1": 361, "symmetry": "A′ (⊥ b)", "relative_intensity": 7, "raman_active": true, "kinetic_energy": "Rh 78%"}, {"frequency_cm-1": 362, "symmetry": "A″ (∥ b)", "relative_intensity": 0, "raman_active": true, "kinetic_energy": "O 82%"}, {"frequency_cm-1": 401, "symmetry": "A′ (⊥ b)", "relative_intensity": 28, "raman_active": true, "kinetic_energy": "O 81%", "motion": "stretches Rh–O"}, {"frequency_cm-1": 414, "symmetry": "A″ (∥ b)", "relative_intensity": 8, "raman_active": true, "kinetic_energy": "O 87%", "motion": "stretches Rh–O"}, {"frequency_cm-1": 431, "symmetry": "A′ (⊥ b)", "relative_intensity": 5, "raman_active": true, "kinetic_energy": "O 95%", "motion": "stretches Rh–O"}, {"frequency_cm-1": 440, "symmetry": "A′ (⊥ b)", "relative_intensity": 27, "raman_active": true, "kinetic_energy": "O 87%"}, {"frequency_cm-1": 448, "symmetry": "A″ (∥ b)", "relative_intensity": 0, "raman_active": true, "kinetic_energy": "O 90%", "motion": "stretches Rh–O"}, {"frequency_cm-1": 455, "symmetry": "A″ (∥ b)", "relative_intensity": 0, "raman_active": true, "kinetic_energy": "O 93%", "motion": "stretches Rh–O"}, {"frequency_cm-1": 458, "symmetry": "A′ (⊥ b)", "relative_intensity": 0, "raman_active": true, "kinetic_energy": "O 88%", "motion": "stretches Rh–O"}, {"frequency_cm-1": 460, "symmetry": "A″ (∥ b)", "relative_intensity": 1, "raman_active": true, "kinetic_energy": "O 89%", "motion": "stretches Rh–O"}, {"frequency_cm-1": 479, "symmetry": "A′ (⊥ b)", "relative_intensity": 24, "raman_active": true, "kinetic_energy": "O 93%", "motion": "stretches Rh–O"}, {"frequency_cm-1": 482, "symmetry": "A′ (⊥ b)", "relative_intensity": 4, "raman_active": true, "kinetic_energy": "O 97%"}, {"frequency_cm-1": 483, "symmetry": "A″ (∥ b)", "relative_intensity": 42, "raman_active": true, "kinetic_energy": "O 90%", "motion": "stretches Rh–O"}, {"frequency_cm-1": 494, "symmetry": "A′ (⊥ b)", "relative_intensity": 5, "raman_active": true, "kinetic_energy": "O 91%", "motion": "stretches Rh–O"}, {"frequency_cm-1": 505, "symmetry": "A′ (⊥ b)", "relative_intensity": 8, "raman_active": true, "kinetic_energy": "O 96%", "motion": "stretches Rh–O"}, {"frequency_cm-1": 512, "symmetry": "A″ (∥ b)", "relative_intensity": 6, "raman_active": true, "kinetic_energy": "O 96%", "motion": "stretches Rh–O"}, {"frequency_cm-1": 513, "symmetry": "A′ (⊥ b)", "relative_intensity": 28, "raman_active": true, "kinetic_energy": "O 87%", "motion": "stretches Rh–O"}, {"frequency_cm-1": 515, "symmetry": "A″ (∥ b)", "relative_intensity": 18, "raman_active": true, "kinetic_energy": "O 88%", "motion": "stretches Rh–O"}, {"frequency_cm-1": 545, "symmetry": "A″ (∥ b)", "relative_intensity": 17, "raman_active": true, "kinetic_energy": "O 91%", "motion": "stretches Rh–O"}, {"frequency_cm-1": 561, "symmetry": "A′ (⊥ b)", "relative_intensity": 71, "raman_active": true, "kinetic_energy": "O 88%", "motion": "stretches Rh–O"}, {"frequency_cm-1": 567, "symmetry": "A′ (⊥ b)", "relative_intensity": 24, "raman_active": true, "kinetic_energy": "O 88%", "motion": "stretches Rh–O"}, {"frequency_cm-1": 581, "symmetry": "A″ (∥ b)", "relative_intensity": 100, "raman_active": true, "kinetic_energy": "O 85%", "motion": "stretches Cu–O and Rh–O"}, {"frequency_cm-1": 585, "symmetry": "A′ (⊥ b)", "relative_intensity": 11, "raman_active": true, "kinetic_energy": "O 95%", "motion": "stretches Rh–O and Cu–O"}, {"frequency_cm-1": 624, "symmetry": "A′ (⊥ b)", "relative_intensity": 15, "raman_active": true, "kinetic_energy": "O 96%", "motion": "stretches Rh–O"}]}, "ground_state": {"method": "r²SCAN", "program": "dft", "energy_above_hull_meV_per_atom": 69, "magnetic_order": "antiferromagnetic"}, "notes_on_the_results": {"notes": ["In r²SCAN the gap is under 0.3 eV, so the crystal was relaxed again in PBEsol+U, with a U of 7 eV on Cu and 3.5 eV on Rh. These results are for that crystal, and the structure that is given is the one from which it began. The new cell is 1.2% smaller, and its gap on the k-mesh is 0.32 eV.", "The Born charges, as means over directions and each element's atoms, are 2.76 for Ca, 1.14 for Cu, 2.27 for Rh and −1.68 for O. A line's dipole needn't follow from the mean Born charges, since their principal values run from 1.67 to 4.07 for Ca, from 0.25 to 2.11 for Cu, from 0.84 to 4.72 for Rh and from −3.58 to 1.49 for O.", "The remaining notes are on the crystal's structure and ground state.", "The crystal's relaxation began in space group R3m with 14 atoms in the primitive cell, and didn't keep that symmetry.", "Without a U, the gap in r²SCAN of a compound with moments on an open d shell can be several times too narrow.", "The ground state leaves out spin–orbit coupling, which is strong on Rh, and can change or remove the moments, and with them the order and any gap."]}, "run_times": {"this_property": ["PBEsol+U single point, 6 runs (28 atoms, 30 k-points, spin-polarised): 23 s to 2.0 min each on 4 vCPUs, summing to 5.4 min.", "PBEsol+U single point, 2 runs (28 atoms, spin-polarised): 21 s (128 k-points) and 26 s (108 k-points) on 16 vCPUs (AMD EPYC).", "PBEsol+U search for the lowest filling of the orbitals (28 atoms, 9 k-points, spin-polarised, light settings): 2.3 min on 4 vCPUs (Intel Xeon).", "PBEsol+U relaxation (28 atoms, 64 k-points, spin-polarised, 9 steps): 35 s on 16 vCPUs (AMD EPYC).", "PBEsol+U single point with band energies, 2 runs (28 atoms, 108 k-points, spin-polarised): 22 s (bands at 10 k-points) and 63 s (bands at 110 k-points) on 16 vCPUs (AMD EPYC).", "PBEsol+U DFPT Γ-point phonons, permittivity and Born charges with their ground state (28 atoms, 108 k-points, further k-points of its own for the field's response, spin-polarised): 11 min on 16 vCPUs (Intel Xeon).", "Together these used 4.2 vCPU-hours."]}}